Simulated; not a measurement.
{"material": "amorphous Al₄₈La₂₃B₁₆Si₁₃ oxynitride with 31% N", "family": "silicate glasses and oxynitrides", "design": {"base": "Al", "second": "Si", "second_percent": 13, "third": "B", "third_percent": 16, "fourth": "La", "fourth_percent": 23, "nitrogen": 31}, "nominal_atomic_percent": {"Al": 20.38, "B": 6.79, "La": 9.77, "N": 17.84, "O": 39.7, "Si": 5.52}, "method": "One cell of this glass, which learned potentials quenched from the melt and DFT then relaxed. One cell's values scatter about the glass's. Springs kept the hot anions from pairing. So fast a quench leaves more disorder than a real glass has, and the composition may really crystallise or unmix. VASP then calculated the cells in r²SCAN+rVV10 at one k-point, without spin. A learned potential proposes how the ions follow a strain or a field, and directions in which it slides are pinned. That can leave one cell's modulus a fifth too high. The moduli are Voigt's averages, an upper bound. Neighbours are counted within 1.32 times the cation's usual distance to its three nearest anions, and their means are over the cations. The mean bond length averages each kind of bond's median. The formation energy is from the elements' crystals and molecules, with no correction. The electrons' responses are plain r²SCAN's. The spectrum is of independent electrons on a finer mesh, with the empty bands raised by HSE06's shift. Tauc's line is fitted where α is 30,000 to 200,000 per cm, and no gap is given where it ends well below the cells' lowest transitions. The index is at 633 nm, from ε∞ in a finite field, with that spectrum's dispersion.", "check_against_measurements": {"summary": "Against measurements on dense films and bulk glasses of oxides and oxynitrides, this method's mean error, and its root-mean-square error in a change, were: density 1% low and 5% (45 cases); Young's modulus 18% low and 21% (29 cases); index 1% high and 3% (34 cases); dielectric constant κ 3% low and 37% (76 cases); Tauc gap 13% low and 23% (31 cases, and 1 with no value). Over amorphous materials of all sorts, they were 1% high and 2% for 50 bond lengths, and 1% high and 13% for 53 coordination numbers. No formation energy or thermal conductivity was compared.", "properties": {"density": {"bar": "met", "least_change_taken_as_resolved": "12%"}, "Young's modulus": {"bar": "missed, with an error in a change of 21% (23% among films), against a bar of 11% and 64% for predicting no change", "least_change_taken_as_resolved": "26%"}, "refractive index": {"bar": "missed, with an error in a change of 4.1% among films, against a bar of 3.5% and 19% for predicting no change", "least_change_taken_as_resolved": "7%"}, "dielectric constant κ": {"bar": "missed, with an error in a change of 37% (45% among films), against a bar of 15% and 90% for predicting no change", "least_change_taken_as_resolved": "57%"}, "Tauc gap": {"bar": "missed, with an error in a change of 23%, against a bar of 9% and 39% for predicting no change", "least_change_taken_as_resolved": "26%"}, "mean bond length": {"bar": "missed, with an error in a change of 2.7% among films, against a bar of 2% and 22% for predicting no change", "least_change_taken_as_resolved": "4%"}, "mean coordination number": {"bar": "missed, with an error in a change of 13% (15% among films), against a bar of 10% and 69% for predicting no change", "least_change_taken_as_resolved": "17%"}}}, "atoms_in_the_cell": {"Al": 20, "B": 7, "La": 10, "N": 17, "O": 40, "Si": 5}, "density_g_per_cm3": 4.192, "youngs_modulus_gpa": 105.322, "mean_coordination": 4.643, "mean_bond_length_angstrom": 2.018, "formation_energy_ev_per_atom": -2.638, "static_dielectric_constant": 14.99, "refractive_index": 1.929, "tauc_gap_ev": 4.371, "bulk_modulus_gpa": 92.178, "shear_modulus_gpa": 40.213, "electronic_dielectric_constant": 3.623, "hse06_gap_between_levels_at_gamma_ev": 4.059, "failures": [], "structure_from_the_learned_potential": {"cubic_cell_side_angstrom": 10.7, "positions_angstrom": {"Al": [[3.576, 4.326, 3.763], [7.143, 2.705, 7.674], [0.061, 2.683, 5.974], [1.451, 0.047, 9.446], [1.947, 2.678, 10.527], [0.631, 7.982, 0.264], [7.799, 6.745, 4.579], [9.69, 1.654, 9.087], [5.179, 0.497, 8.324], [8.739, 9.413, 10.187], [7.056, 0.453, 0.104], [6.511, 5.678, 7.39], [2.334, 10.112, 1.53], [4.945, 6.305, 4.415], [10.152, 1.099, 1.042], [4.17, 0.812, 0.614], [1.048, 6.044, 8.632], [8.726, 7.707, 7.445], [7.87, 3.855, 4.861], [1.811, 1.414, 3.625]], "B": [[10.59, 8.598, 8.541], [8.089, 3.144, 1.848], [2.313, 6.802, 3.893], [5.942, 6.878, 0.484], [3.271, 5.494, 6.553], [0.404, 0.413, 6.929], [2.016, 5.268, 0.225]], "La": [[10.558, 9.311, 3.309], [8.314, 0.01, 6.312], [5.1, 3.806, 10.298], [0.201, 5.931, 6.007], [4.764, 1.188, 4.949], [3.729, 7.41, 9.565], [2.45, 9.218, 6.081], [8.979, 4.955, 9.86], [10.628, 4.124, 2.804], [6.006, 9.004, 2.456]], "N": [[1.045, 0.563, 2.154], [0.037, 7.373, 7.79], [9.256, 9.193, 8.421], [2.551, 6.05, 7.525], [5.144, 5.04, 3.026], [4.166, 1.455, 7.153], [9.546, 8.241, 0.691], [7.935, 2.704, 3.259], [0.913, 9.036, 9.479], [1.698, 0.452, 7.63], [8.832, 0.589, 10.406], [7.033, 6.68, 1.454], [7.152, 3.949, 1.146], [1.358, 6.412, 10.381], [0.549, 1.539, 10.179], [3.967, 5.074, 5.485], [10.083, 1.423, 7.203]], "O": [[2.098, 5.461, 3.49], [9.634, 5.76, 1.528], [7.307, 2.564, 5.941], [2.889, 10.532, 10.516], [9.038, 7.304, 5.698], [4.837, 9.424, 5.802], [6.829, 0.939, 7.9], [1.238, 7.51, 4.425], [10.676, 4.719, 8.296], [2.752, 2.838, 8.957], [3.364, 5.214, 0.053], [7.187, 8.717, 6.885], [4.909, 7.728, 0.842], [3.141, 2.647, 3.673], [3.478, 2.38, 0.73], [3.543, 7.377, 3.986], [7.082, 5.355, 5.734], [0.404, 2.217, 4.294], [1.737, 2.956, 6.502], [5.8, 6.151, 10.045], [6.595, 0.847, 1.775], [0.16, 10.187, 5.906], [7.016, 0.166, 4.201], [9.072, 0.307, 2.507], [4.043, 10.451, 2.03], [8.673, 7.752, 3.184], [2.639, 0.159, 4.585], [5.457, 0.995, 10.091], [1.565, 8.556, 1.673], [4.921, 9.411, 8.325], [7.031, 9.397, 0.129], [5.28, 7.039, 7.3], [1.322, 4.136, 0.685], [7.899, 5.233, 3.504], [9.66, 4.02, 5.362], [9.352, 2.819, 1.262], [7.949, 6.31, 8.203], [8.462, 2.938, 8.845], [6.228, 7.479, 4.317], [6.137, 4.1, 8.132]], "Si": [[7.699, 1.047, 3.004], [5.594, 8.625, 7.006], [8.733, 7.116, 1.653], [2.596, 2.015, 7.536], [6.672, 5.132, 2.315]]}}, "structure_relaxed_by_dft": {"cubic_cell_side_angstrom": 10.619, "positions_angstrom": {"Al": [[3.545, 4.42, 3.734], [7.033, 2.647, 7.59], [10.584, 2.688, 5.925], [1.452, 0.032, 9.379], [1.939, 2.604, 10.506], [0.624, 7.901, 0.267], [7.934, 6.708, 4.455], [9.577, 1.635, 9.002], [5.07, 0.438, 8.208], [8.679, 9.316, 9.913], [6.943, 0.285, 10.56], [6.466, 5.611, 7.333], [2.267, 10.115, 1.497], [5.22, 6.043, 4.814], [9.998, 1.065, 1.021], [4.259, 0.808, 0.687], [1.082, 5.815, 8.657], [8.756, 7.604, 7.375], [7.755, 3.794, 4.747], [1.783, 1.481, 3.579]], "B": [[0.043, 8.444, 8.436], [7.932, 3.116, 1.78], [2.449, 6.859, 4.004], [5.924, 7.017, 0.474], [3.304, 5.275, 6.65], [0.332, 0.414, 6.857], [2.032, 5.223, 0.374]], "La": [[10.551, 9.316, 3.398], [8.208, 10.584, 6.178], [5.01, 3.849, 10.205], [0.379, 5.838, 5.97], [4.768, 1.545, 4.916], [3.598, 7.483, 9.622], [2.59, 9.343, 6.119], [8.884, 4.898, 9.809], [10.518, 4.107, 2.761], [5.45, 8.831, 2.951]], "N": [[0.98, 0.628, 2.122], [0.073, 7.144, 7.808], [9.392, 9.138, 8.217], [2.63, 5.877, 7.633], [5.203, 5.005, 3.172], [4.043, 1.436, 7.076], [9.456, 8.197, 0.548], [7.7, 2.624, 3.159], [1.095, 8.873, 9.356], [1.614, 0.492, 7.58], [8.732, 0.544, 10.287], [6.981, 6.722, 1.475], [7.047, 3.988, 1.084], [1.337, 6.305, 10.384], [0.522, 1.493, 10.098], [3.935, 4.826, 5.554], [9.919, 1.41, 7.112]], "O": [[2.1, 5.562, 3.55], [9.567, 5.746, 1.467], [7.155, 2.528, 5.841], [2.916, 10.477, 10.442], [9.089, 7.197, 5.652], [4.967, 9.416, 5.57], [6.708, 0.876, 7.734], [1.419, 7.628, 4.544], [10.615, 4.506, 8.33], [2.703, 2.857, 8.919], [3.388, 5.266, 0.321], [7.183, 8.632, 6.92], [4.881, 7.85, 0.877], [3.043, 2.756, 3.585], [3.507, 2.364, 0.743], [3.74, 7.279, 4.16], [6.87, 5.247, 5.623], [0.341, 2.23, 4.256], [1.638, 2.995, 6.461], [5.735, 6.259, 9.961], [6.425, 0.693, 1.612], [0.147, 10.123, 5.8], [6.82, 0.142, 4.102], [8.934, 0.267, 2.469], [3.898, 10.457, 2.127], [8.799, 7.687, 3.148], [2.633, 0.266, 4.549], [5.374, 0.96, 9.92], [1.56, 8.525, 1.664], [4.72, 9.267, 8.048], [6.934, 9.207, 10.191], [5.256, 6.921, 6.901], [1.354, 4.052, 0.787], [7.926, 5.18, 3.447], [9.519, 4.041, 5.324], [9.223, 2.805, 1.227], [7.904, 6.232, 8.094], [8.313, 2.888, 8.776], [6.348, 7.388, 4.427], [6.033, 4.053, 8.043]], "Si": [[7.508, 0.958, 2.867], [5.592, 8.532, 6.798], [8.68, 7.132, 1.587], [2.501, 2.051, 7.493], [6.625, 5.159, 2.29]]}}, "run_times": ["melt and quench on the learned potential PET-MAD-S 1.6, 6 runs (99 to 101 atoms): 4,846 to 6,591 s each on 4 vCPUs (AMD EPYC).", "r²SCAN+rVV10 relaxation in VASP, 6 runs (99 to 101 atoms): 410 to 1,268 s each on 16 vCPUs (AMD EPYC).", "r²SCAN response to a field in VASP, 4 runs (99 to 101 atoms): 1,200 to 1,924 s each on 16 vCPUs (AMD EPYC).", "r²SCAN+rVV10 force constants in VASP, 4 runs (99 to 101 atoms): 455 to 864 s each on 16 vCPUs (AMD EPYC, Intel Xeon).", "r²SCAN+rVV10 elastic constants in VASP, 6 runs (99 to 101 atoms): 720 to 1,636 s each on 16 vCPUs (AMD EPYC, Intel Xeon).", "HSE06 levels in VASP, 4 runs (99 to 101 atoms): 229 to 316 s each on 16 vCPUs (AMD EPYC).", "r²SCAN optical spectrum in VASP, 4 runs (99 to 101 atoms): 497 to 959 s each on 16 vCPUs (AMD EPYC, Intel Xeon)."]}